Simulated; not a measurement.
{"layers_of": "Al(CH3)", "formula": "AlCH3", "series": "Only the coverage changes.", "face": "NiAl(110)", "about": "Part of a network of reactions for the thermal atomic layer deposition of NiAl on itself. The slab was cut from the crystal at rev-vdW-DF2's lattice (a = 2.881 Å), and is 6.2 Å thick, with its lowest 50% of atoms held and Al and Ni outermost. In rev-vdW-DF2 it had the lowest surface energy of 8 endings of 5 low-index faces that aren't polar, each in its smallest cell, at chemical potentials midway between those of the film's equilibria with its two neighbouring solids. In rev-vdW-DF2's tests of this slab with Cl, CO and an adatom, a finer k-mesh than the energies' moved an energy of adsorption by up to 0.02 eV (1.2%), a wider cell (where the site was the same) by 0.01 eV (1.1%), and more held layers by 0.04 eV (2.9%), where the percentages are of those energies' mean size.", "method": "Plane-wave PAW DFT in our DFT code. rev-vdW-DF2 made the structures and vibrations, from starts that learned potentials proposed, and r²SCAN+rVV10, optB88-vdW and RPBE are single points on those structures. optB88-vdW is close kin to rev-vdW-DF2, so their agreement shows little. RPBE has no dispersion, so it binds large fragments too weakly, to the slab and to each other. A star marks what is adsorbed. Energies are electronic, with no zero-point energy unless they say so. PET-MAD ran with D3 dispersion. The slab is Al32Ni32, with its lowest 32 atoms held, in a cell of 0.94 nm² by 25 Å, with a dipole correction. Its k-mesh is 2×2 shifted for structures and 3×3 for energies, which are extrapolated from a Gaussian smearing of 0.2 eV. Each energy had a search for lower electronic states. rev-vdW-DF2's also tested for a magnet, and the other methods have spin only where it found one. Each layer is the lowest that was found with every copy whole and touching the slab, and with no atom of the slab over about 1.8 Å from its site. It has to repeat with the cell, so an order that doesn't fit is missed. Copies may not come within bonding distance, of about 1.25 single bonds, except by metal, Si or B atoms, or as bare P. Nothing here tests a layer against breaking up, or against a compound of the film.", "known_errors": ["Against 9 binding energies of H, O and small molecules on Ru, Rh and Ir, derived from measurements, the mean absolute error was 0.33 eV (29% of the mean size) in rev-vdW-DF2, 0.49 (43%) in r²SCAN+rVV10, 0.33 (29%) in optB88-vdW and 0.29 (25%) in RPBE. In rev-vdW-DF2, all of them were too strong. RPBE's error is mostly that of NH₃ and two alkanes, which it binds too weakly or not at all. In rev-vdW-DF2, 7 differences between them of over 0.2 eV (0.61 on average) were 25% off, and 100% had the right sign. So rev-vdW-DF2 missed our pass mark (0.2 eV and 25%, with differences under 50% off and 85% right in sign). Trends between faces are barely tested. No measured case had a halogen, a precursor or a large ligand, or was on Mo or a compound.", "Against the 7 densest layers seen in vacuum on Ru and Rh, the mean absolute error was 0.10 of a layer (17% of the mean size) in rev-vdW-DF2, 0.14 (23%) in r²SCAN+rVV10, 0.10 (17%) in optB88-vdW and 0.08 (14%) in RPBE. Ours end where one more molecule binds by under 30 kT, partly at assumed temperatures, and Cl's and Br's were 56% and 31% too dense in rev-vdW-DF2, though slow sticking may limit the measured ones. Against 2 measured falls of binding with coverage on Ru, the mean absolute error was 0.18 eV (41% of the mean size) in rev-vdW-DF2, 0.15 (34%) in r²SCAN+rVV10, 0.18 (40%) in optB88-vdW and 0.07 (16%) in RPBE. So rev-vdW-DF2 met our pass mark (20% in the layers, and 0.2 eV and 50% in the falls). No measured case was of a large ligand, or on Mo or a compound.", "For 42 random fragments and faces, a search twice as long from another seed differed by 0.010 eV a copy on average over 216 counts (4% of their mean change with coverage), and 0.24 at worst, where no atom of the slab had moved by over 0.8 Å. Where one had, it was 0.037 eV a copy on average over 69 counts (11% of their mean change with coverage), and 0.23 at worst.", "In 54 random cases with no spin in the narrower cells, VASP's r²SCAN+rVV10 gave the changes in a copy's mean energy with coverage within 0.011 eV of this program's on average (2.4% of their mean size), and 0.05 eV at worst."], "search": "At each count the learned potential PET-MAD began 64 to 96 relaxations, of ordered and random arrangements and of changes to the lowest. Another learned potential also ranked the lowest, with short anneals. DFT relaxed up to 4 of each count, and a lower one may exist.", "reaction": "Al(solid) + CH4(g) → Al(CH3)* + 0.5 H2(g)", "how_to_read": "A further copy's energy is the mean for those added since the row before. Structures have z from the clean slab's highest atom, and leave out H. Distances between copies leave out H. Only the last listed copy vibrates, with everything else still, and it needn't be a typical one.", "clean_face_in_rev-vdW-DF2": {"sides_Å": [[9.98, 0.0], [-3.33, 9.41]], "repeats_of_its_smallest_cell": 8, "work_function_eV": 4.89, "highest_atoms_Å": "Al 5.82 4.70 -2.10; Al 0.83 4.70 -2.10; Al 4.16 2.35 -2.10; Al 7.48 0.00 -2.10; Al 9.15 2.35 -2.10; Al 2.49 0.00 -2.10; Al 2.49 7.06 -2.10; Al 7.48 7.06 -2.10; Ni 4.99 7.06 -2.13; Ni 0.00 7.06 -2.13; Ni 3.33 4.70 -2.13; Ni 6.65 2.35 -2.13; Ni 8.32 4.70 -2.13; Ni 1.66 2.35 -2.13; Ni 4.99 0.00 -2.13; Ni 9.98 0.00 -2.13; Al 4.16 5.88 0.00; Al -0.83 5.88 0.00; Al 2.49 3.53 0.00; Al 5.82 1.18 0.00; Al 7.48 3.53 0.00; Al 0.83 1.18 0.00; Al 0.83 8.23 0.00; Al 5.82 8.23 0.00; Ni 6.65 5.88 -0.18; Ni 1.66 5.88 -0.18; Ni 4.99 3.53 -0.18; Ni 8.32 1.18 -0.18; Ni 0.00 3.53 -0.18; Ni 3.33 1.18 -0.18; Ni 3.33 8.23 -0.18; Ni -1.66 8.23 -0.18"}, "layers": [{"copies": 1, "per_nm²": 1.1, "each_further_copy_eV": {"rev-vdW-DF2": -0.31, "r²SCAN+rVV10": -0.39, "optB88-vdW": -0.39, "RPBE": -0.04, "range": "0.35 eV, 124% of their mean size (0.08 eV without RPBE)", "signs": "agree"}, "in_rev-vdW-DF2": {"copies_by_their_bonds": {"Al to 2 Al and 2 Ni": 1}, "bonds_to_the_slab_Å": {"Al–Al": "2.81", "Al–Ni": "2.37"}, "mean_bader_charge_e": 0.85, "work_function_eV": 4.53, "largest_move_of_a_slab_atom_Å": 0.1, "the_last_copy's_wavenumbers_cm-1": "34 67 73 147 150 236 621 632 644 1166 1392 1393 2936 3015 3020", "structure_Å": "Al 0.83 4.70 1.79; C 0.84 4.71 3.75"}}, {"copies": 2, "per_nm²": 2.1, "each_further_copy_eV": {"rev-vdW-DF2": -0.38, "r²SCAN+rVV10": -0.49, "optB88-vdW": -0.47, "RPBE": -0.07, "range": "0.42 eV, 119% of their mean size (0.11 eV without RPBE)", "signs": "agree"}, "mean_of_all_copies_eV": {"rev-vdW-DF2": -0.35, "r²SCAN+rVV10": -0.44, "optB88-vdW": -0.43, "RPBE": -0.06}, "in_rev-vdW-DF2": {"copies_by_their_bonds": {"Al to 2 Al and 2 Ni": 2}, "bonds_to_the_slab_Å": {"Al–Al": "2.83", "Al–Ni": "2.35 to 2.37"}, "to_the_nearest_other_copy_Å": "3.23", "mean_bader_charge_e": 0.91, "work_function_eV": 4.38, "largest_move_of_a_slab_atom_Å": 0.28, "the_last_copy's_wavenumbers_cm-1": "52 69 103 151 174 237 618 633 640 1166 1391 1396 2935 3012 3020", "structure_Å": "Al 2.60 0.14 1.84; C 2.75 0.36 3.79; Al 7.38 6.92 1.84; C 7.23 6.70 3.79"}}, {"copies": 3, "per_nm²": 3.2, "each_further_copy_eV": {"rev-vdW-DF2": -0.4, "r²SCAN+rVV10": -0.46, "optB88-vdW": -0.49, "RPBE": -0.03, "range": "0.46 eV, 133% of their mean size (0.09 eV without RPBE)", "signs": "too near zero to tell"}, "mean_of_all_copies_eV": {"rev-vdW-DF2": -0.36, "r²SCAN+rVV10": -0.45, "optB88-vdW": -0.45, "RPBE": -0.05}, "in_rev-vdW-DF2": {"copies_by_their_bonds": {"Al to 2 Al and 2 Ni": 3}, "bonds_to_the_slab_Å": {"Al–Al": "2.74 to 2.85", "Al–Ni": "2.35 to 2.38"}, "to_the_nearest_other_copy_Å": "3.24 to 3.99", "mean_bader_charge_e": 0.85, "work_function_eV": 4.27, "largest_move_of_a_slab_atom_Å": 0.28, "the_last_copy's_wavenumbers_cm-1": "70 78 99 146 171 238 620 634 637 1165 1391 1396 2930 3008 3016", "structure_Å": "Al 0.79 4.73 1.78; C 0.83 4.70 3.74; Al 2.59 0.15 1.84; C 2.73 0.38 3.79; Al 7.41 6.89 1.83; C 7.25 6.67 3.78"}}, {"copies": 4, "per_nm²": 4.3, "each_further_copy_eV": {"rev-vdW-DF2": -0.48, "r²SCAN+rVV10": -0.56, "optB88-vdW": -0.57, "RPBE": -0.06, "range": "0.51 eV, 122% of their mean size (0.09 eV without RPBE)", "signs": "agree"}, "mean_of_all_copies_eV": {"rev-vdW-DF2": -0.39, "r²SCAN+rVV10": -0.47, "optB88-vdW": -0.48, "RPBE": -0.05}, "in_rev-vdW-DF2": {"copies_by_their_bonds": {"Al to 2 Al and 2 Ni": 4}, "bonds_to_the_slab_Å": {"Al–Al": "2.77 to 2.84", "Al–Ni": "2.35 to 2.38"}, "to_the_nearest_other_copy_Å": "3.24", "mean_bader_charge_e": 0.87, "work_function_eV": 4.22, "largest_move_of_a_slab_atom_Å": 0.28, "the_last_copy's_wavenumbers_cm-1": "61 81 107 147 171 239 616 632 634 1165 1390 1395 2932 3007 3012", "structure_Å": "Al 4.23 2.51 1.83; C 4.45 2.70 3.78; Al 0.96 4.84 1.83; C 1.08 5.11 3.77; Al 9.07 2.19 1.83; C 8.87 1.98 3.78; Al -0.96 9.28 1.83; C -1.09 9.01 3.77"}}, {"copies": 5, "per_nm²": 5.3, "each_further_copy_eV": {"rev-vdW-DF2": -0.37, "r²SCAN+rVV10": -0.44, "optB88-vdW": -0.47, "RPBE": 0.13, "range": "0.60 eV, 170% of their mean size (0.10 eV without RPBE)", "signs": "differ, but only by RPBE's"}, "mean_of_all_copies_eV": {"rev-vdW-DF2": -0.39, "r²SCAN+rVV10": -0.47, "optB88-vdW": -0.48, "RPBE": -0.02}, "in_rev-vdW-DF2": {"copies_by_their_bonds": {"Al to 2 Al and 2 Ni": 5}, "bonds_to_the_slab_Å": {"Al–Al": "2.77 to 2.88", "Al–Ni": "2.34 to 2.39"}, "to_the_nearest_other_copy_Å": "3.14 to 3.26", "contacts_of_bonding_length_between_copies": {"Al–Al": 2}, "mean_bader_charge_e": 0.88, "work_function_eV": 4.17, "largest_move_of_a_slab_atom_Å": 0.3, "the_last_copy's_wavenumbers_cm-1": "79 105 142 149 175 243 612 628 635 1162 1391 1397 2932 3009 3014", "structure_Å": "Al 7.53 -0.03 1.92; C 7.59 -0.04 3.90; Al 9.26 2.59 1.83; C 9.47 3.01 3.74; Al -2.41 7.22 1.84; C -2.21 7.42 3.78; Al 5.72 4.55 1.82; C 5.61 4.31 3.77; Al 2.35 6.85 1.82; C 2.01 6.52 3.73"}}, {"copies": 6, "per_nm²": 6.4, "each_further_copy_eV": {"rev-vdW-DF2": -0.36, "r²SCAN+rVV10": -0.41, "optB88-vdW": -0.46, "RPBE": 0.19, "range": "0.65 eV, 183% of their mean size (0.10 eV without RPBE)", "signs": "differ, but only by RPBE's"}, "mean_of_all_copies_eV": {"rev-vdW-DF2": -0.38, "r²SCAN+rVV10": -0.46, "optB88-vdW": -0.47, "RPBE": 0.02}, "in_rev-vdW-DF2": {"copies_by_their_bonds": {"Al to 2 Al and 2 Ni": 6}, "bonds_to_the_slab_Å": {"Al–Al": "2.79 to 2.84", "Al–Ni": "2.34 to 2.38"}, "to_the_nearest_other_copy_Å": "3.13 to 3.14", "contacts_of_bonding_length_between_copies": {"Al–Al": 4}, "mean_bader_charge_e": 0.89, "work_function_eV": 4.16, "largest_move_of_a_slab_atom_Å": 0.28, "the_last_copy's_wavenumbers_cm-1": "53 121 148 152 175 243 610 626 634 1161 1392 1393 2929 3001 3013", "structure_Å": "Al 2.33 6.86 1.83; C 2.09 6.50 3.75; Al 7.34 6.84 1.83; C 7.18 6.43 3.74; Al 4.20 9.38 1.91; C 4.31 9.34 3.88; Al 2.46 0.02 1.91; C 2.35 0.07 3.89; Al -0.69 2.56 1.83; C -0.52 2.97 3.74; Al 4.32 2.54 1.83; C 4.57 2.89 3.75"}}, {"copies": 7, "per_nm²": 7.5, "each_further_copy_eV": {"rev-vdW-DF2": 0.1, "r²SCAN+rVV10": -0.04, "optB88-vdW": 0.04, "RPBE": 0.95, "range": "0.99 eV, 350% of their mean size (0.14 eV without RPBE)", "signs": "differ"}, "mean_of_all_copies_eV": {"rev-vdW-DF2": -0.31, "r²SCAN+rVV10": -0.4, "optB88-vdW": -0.4, "RPBE": 0.15}, "in_rev-vdW-DF2": {"copies_by_their_bonds": {"Al to 2 Al and 2 Ni": 7}, "bonds_to_the_slab_Å": {"Al–Al": "2.71 to 3.02", "Al–Ni": "2.34 to 2.39"}, "to_the_nearest_other_copy_Å": "2.91 to 3.13", "contacts_of_bonding_length_between_copies": {"Al–Al": 6}, "mean_bader_charge_e": 0.91, "work_function_eV": 4.16, "largest_move_of_a_slab_atom_Å": 0.25, "the_last_copy's_wavenumbers_cm-1": "109 144 150 174 190 243 607 624 632 1159 1392 1398 2931 3003 3031", "structure_Å": "Al 5.99 4.58 1.91; C 6.41 4.29 3.82; Al 7.30 7.19 1.89; C 6.94 7.48 3.82; Al 3.97 2.48 1.89; C 3.57 2.73 3.82; Al -0.61 9.25 1.90; C -0.12 8.91 3.79; Al 2.51 7.04 1.91; C 2.77 6.86 3.86; Al 4.31 9.60 1.81; C 4.36 10.06 3.72; Al 0.70 4.50 1.81; C 0.27 4.29 3.72"}}, {"copies": 8, "per_nm²": 8.5, "each_further_copy_eV": {"rev-vdW-DF2": 0.17, "r²SCAN+rVV10": 0.06, "optB88-vdW": 0.1, "RPBE": 1.07, "range": "1.01 eV, 289% of their mean size (0.11 eV without RPBE)", "signs": "agree"}, "mean_of_all_copies_eV": {"rev-vdW-DF2": -0.25, "r²SCAN+rVV10": -0.34, "optB88-vdW": -0.34, "RPBE": 0.27}, "in_rev-vdW-DF2": {"copies_by_their_bonds": {"Al to 2 Al and 2 Ni": 8}, "bonds_to_the_slab_Å": {"Al–Al": "2.75 to 2.94", "Al–Ni": "2.37"}, "to_the_nearest_other_copy_Å": "2.90", "contacts_of_bonding_length_between_copies": {"Al–Al": 8}, "mean_bader_charge_e": 0.93, "work_function_eV": 4.17, "largest_move_of_a_slab_atom_Å": 0.2, "the_last_copy's_wavenumbers_cm-1": "135 165 227 240 241 260 597 613 643 1161 1397 1397 2963 3033 3049", "structure_Å": "Al -0.70 9.31 1.89; C -0.30 9.04 3.82; Al -0.70 2.26 1.89; C -0.30 1.99 3.82; Al 5.96 4.61 1.89; C 6.35 4.34 3.82; Al 2.63 6.96 1.89; C 3.02 6.69 3.82; Al 0.70 4.80 1.89; C 0.30 5.08 3.81; Al -2.63 7.15 1.89; C -3.02 7.44 3.81; Al 7.35 0.10 1.89; C 6.95 0.38 3.81; Al 4.02 2.45 1.89; C 3.63 2.73 3.81"}}, {"copies": 9, "per_nm²": 9.6, "each_further_copy_eV": {"rev-vdW-DF2": 1.93, "r²SCAN+rVV10": 1.84, "optB88-vdW": 1.94, "RPBE": 2.92, "range": "1.08 eV, 50% of their mean size (0.10 eV without RPBE)", "signs": "agree"}, "mean_of_all_copies_eV": {"rev-vdW-DF2": -0.01, "r²SCAN+rVV10": -0.1, "optB88-vdW": -0.09, "RPBE": 0.56}, "in_rev-vdW-DF2": {"copies_by_their_bonds": {"Al to 2 Al and 2 Ni": 9}, "bonds_to_the_slab_Å": {"Al–Al": "2.67 to 3.07", "Al–Ni": "2.35 to 2.86"}, "to_the_nearest_other_copy_Å": "2.70 to 2.83", "contacts_of_bonding_length_between_copies": {"Al–Al": 12}, "mean_bader_charge_e": 0.76, "work_function_eV": 4.21, "largest_move_of_a_slab_atom_Å": 0.39, "the_last_copy's_wavenumbers_cm-1": "115 210 223 258 268 336 585 607 645 1175 1403 1416 3003 3084 3107", "structure_Å": "Al 0.83 4.47 1.93; C 0.91 4.17 3.89; Al 7.20 0.14 1.83; C 6.27 0.39 3.57; Al 6.07 4.59 1.81; C 6.89 4.50 3.63; Al 2.46 0.23 1.90; C 2.24 0.56 3.84; Al 7.32 7.09 1.87; C 6.50 7.58 3.60; Al 4.11 2.55 1.87; C 4.10 2.98 3.82; Al 0.02 7.06 2.21; C 0.02 7.20 4.23; Al 2.77 6.97 1.94; C 3.26 6.60 3.83; Al -0.81 2.15 1.87; C -0.91 1.76 3.82"}}, {"copies": 10, "per_nm²": 10.7, "mean_of_all_copies_eV": {"rev-vdW-DF2": 0.22, "r²SCAN+rVV10": 0.16, "optB88-vdW": 0.14, "RPBE": 0.82}, "in_rev-vdW-DF2": {"copies_by_their_bonds": {"Al to 2 Al and 2 Ni": 8, "Al to 1 Al and 1 Ni": 1, "Al to 2 Al and 1 Ni": 1}, "bonds_to_the_slab_Å": {"Al–Al": "2.60 to 3.15", "Al–Ni": "2.33 to 2.52"}, "to_the_nearest_other_copy_Å": "2.41 to 2.85", "contacts_of_bonding_length_between_copies": {"Al–Al": 15, "Al–C": 1}, "mean_bader_charge_e": 0.67, "work_function_eV": 4.24, "largest_move_of_a_slab_atom_Å": 1.24, "the_last_copy_is_bonded": "Al to 2 Al and 1 Ni", "the_last_copy's_wavenumbers_cm-1": "152 231 238 253 267 320 547 624 644 1150 1397 1416 2968 3039 3062", "structure_Å": "Al 8.65 3.80 2.23; C 8.41 3.94 4.24; Al 4.02 2.41 1.78; C 3.39 2.33 3.67; Al 4.34 9.15 1.81; C 5.33 8.44 3.43; Al 5.85 4.66 1.90; C 5.17 5.00 3.75; Al 2.46 7.12 1.96; C 2.67 7.34 3.96; Al -0.07 0.97 2.73; C 0.29 1.19 4.70; Al -0.96 9.49 1.79; C 0.30 8.83 3.15; Al 1.26 4.62 1.93; C 1.37 4.65 3.91; Al -2.36 7.00 1.85; C -1.91 6.97 3.80; Al 6.63 2.11 2.48; C 6.46 1.56 4.42"}}], "denser_layers": "With 11 copies PET-MAD's relaxations left no such layer: a copy broke up (37 starts); a copy rose out of contact with the slab (22 starts); one of the slab's atoms left its site (5 starts). DFT didn't try that count. So the last row is where the search ended, and a real layer may saturate before or after it.", "whether_the_methods_agree_on_further_copies": {"margin_eV": 0.05, "on_each_member's_sign": {"agree": 4, "disagree": 2, "too_close_to_tell": 3}, "on_each_pair's_order": {"agree": 23, "disagree": 2, "too_close_to_tell": 11}}, "doubts": ["Some of these results are doubtful; see the notes after them."], "notes_on_the_results": {"doubts": ["With 10 in the cell, atoms of the slab move by up to 1.2 Å, which the listed structures don't show. So those energies include a lifting of atoms or a rebuilding of the face, which wasn't searched for itself. They can lie several eV a cell above the lowest, so no further copy's energy is listed between such a row and the next."]}, "run_times": ["a search for a fragment's layers with the learned potential PET-MAD (119 atoms): 1,716 s on 16 vCPUs (AMD EPYC).", "anneals by molecular dynamics, and relaxations with a learned potential, and not DFT, 10 runs (69 to 114 atoms): 85 to 144 s each on one shared H100.", "relaxations with a learned potential, and not DFT, 10 runs (69 to 114 atoms): 1 to 2 s each on one shared H100.", "rev-vdW-DF2 relaxation of a slab in our DFT code, 35 runs (64 to 114 atoms): 23 to 172 s each on 16 vCPUs (AMD EPYC).", "rev-vdW-DF2 single point on a slab in our DFT code, with a search for lower electronic states, 12 runs (64 to 114 atoms): 12 to 221 s each on 16 vCPUs (AMD EPYC).", "r²SCAN+rVV10 single point on a slab in our DFT code, with a search for lower electronic states, 11 runs (64 to 114 atoms): 68 to 129 s each on 16 vCPUs (AMD EPYC).", "optB88-vdW single point on a slab in our DFT code, with a search for lower electronic states, 11 runs (64 to 114 atoms): 25 to 50 s each on 16 vCPUs (AMD EPYC).", "RPBE single point on a slab in our DFT code, with a search for lower electronic states, 11 runs (64 to 114 atoms): 17 to 30 s each on 16 vCPUs (AMD EPYC).", "rev-vdW-DF2 force constants of an adsorbate by finite differences in our DFT code, 10 runs (69 to 114 atoms): 233 to 354 s each on 16 vCPUs (AMD EPYC)."]}